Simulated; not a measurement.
{"material": "amorphous Ge₃₅Sb₆Te₅₉", "family": "selector and phase-change alloys", "design": {"base": "Te", "second": "Sb", "second_percent": 6, "third": "Ge", "third_percent": 35, "fourth": null, "fourth_percent": 0}, "nominal_atomic_percent": {"Ge": 35.0, "Sb": 6.0, "Te": 59.0}, "method": "One cell of this glass, which learned potentials quenched from the melt and DFT then relaxed. One cell's values scatter about the glass's. The melts were cooled under a load, which was chosen to bring six trial glasses near their measured densities. So fast a quench leaves more disorder than a real glass has, and the composition may really crystallise or unmix. VASP then calculated the cells in r²SCAN+rVV10 at one k-point, without spin. A cell counts as relaxed if no force is over 0.15 eV/Å. A learned potential proposes how the ions follow a strain or a field, and directions in which it slides are pinned. That can leave one cell's modulus a fifth too high. The moduli are Voigt's averages, an upper bound. Neighbours are counted within 0.4 Å of the sum of their covalent radii but not across four-membered rings, and their means are over the atoms. The mean bond length averages each kind of bond's median. The formation energy is from the elements' crystals and molecules, whose runs had their own cutoff and k-meshes, with no correction. The electrons' responses are plain r²SCAN's. The spectrum is of independent electrons on a finer mesh, with the empty bands raised by HSE06's shift. Tauc's line is fitted where α is 100,000 to 400,000 per cm. The index is at 1550 nm, from that spectrum alone. The index leaves out the defects' absorption, below the Tauc gap or under 0.25 eV in r²SCAN. A nearly gapless cell's index can be a fifth from the others'.", "check_against_measurements": {"summary": "Against measurements on chalcogenide films and glasses, this method's mean error, and its root-mean-square error in a change, were: density 3% low and 4% (32 cases, and 1 with no value); Young's modulus 14% low and 20% (32 cases); index 7% high and 11% (18 cases); dielectric constant κ 4% high and 24% (8 cases, and 2 with no value); Tauc gap 22% low and 29% (27 cases). Over amorphous materials of all sorts, they were 1% high and 2% for 50 bond lengths, and 1% high and 13% for 53 coordination numbers. Between like materials the Tauc gap did no better than predicting no change. There were too few cases to judge dielectric constant κ. No formation energy or thermal conductivity was compared.", "properties": {"density": {"bar": "met", "least_change_taken_as_resolved": "10%"}, "Young's modulus": {"bar": "missed, with an error in a change of 20%, against a bar of 13% and 44% for predicting no change", "least_change_taken_as_resolved": "22%"}, "refractive index": {"bar": "missed, with an error in a change of 11%, against a bar of 3.5% and 22% for predicting no change", "least_change_taken_as_resolved": "13%"}, "mean bond length": {"bar": "missed, with an error in a change of 2.7% among films, against a bar of 2% and 22% for predicting no change", "least_change_taken_as_resolved": "4%"}, "mean coordination number": {"bar": "missed, with an error in a change of 13% (15% among films), against a bar of 10% and 69% for predicting no change", "least_change_taken_as_resolved": "17%"}}, "failed": {"Tauc gap, between like materials": "an error in a change of 29%, against a bar of 9% and 24% for predicting no change"}}, "atoms_in_the_cell": {"Ge": 35, "Sb": 6, "Te": 59}, "density_g_per_cm3": 5.4, "youngs_modulus_gpa": 22.418, "mean_coordination": 2.8, "mean_bond_length_angstrom": 2.694, "formation_energy_ev_per_atom": 0.055, "bulk_modulus_gpa": 17.818, "shear_modulus_gpa": 8.687, "failures": [], "structure_from_the_learned_potential": {"cubic_cell_side_angstrom": 14.852, "positions_angstrom": {"Ge": [[5.511, 13.935, 12.9], [8.213, 13.156, 0.783], [12.994, 9.007, 0.732], [3.06, 2.714, 13.423], [4.779, 10.504, 7.595], [6.635, 4.789, 0.426], [14.245, 1.144, 10.347], [9.318, 0.399, 13.561], [4.845, 3.683, 11.868], [8.401, 1.815, 11.64], [1.578, 4.043, 10.527], [4.185, 7.845, 1.711], [2.73, 0.576, 0.046], [11.633, 7.6, 8.058], [6.681, 5.097, 12.807], [10.323, 9.667, 8.057], [3.14, 13.205, 9.875], [2.25, 9.684, 9.844], [8.31, 3.352, 1.756], [6.243, 2.165, 10.523], [8.212, 7.156, 9.96], [11.327, 0.588, 11.945], [13.105, 10.756, 6.056], [9.683, 7.747, 2.297], [14.57, 10.477, 11.989], [12.327, 5.153, 2.342], [13.118, 3.364, 7.728], [14.254, 12.657, 3.147], [5.913, 0.809, 2.138], [7.61, 1.871, 3.691], [5.356, 4.886, 7.311], [2.705, 5.057, 7.213], [3.837, 3.232, 4.667], [11.467, 2.199, 3.803], [7.619, 11.96, 5.253]], "Sb": [[10.912, 4.113, 9.153], [7.141, 7.907, 5.386], [7.023, 9.605, 14.817], [14.777, 12.216, 14.132], [11.0, 10.34, 14.235], [0.289, 2.331, 4.198]], "Te": [[10.178, 5.814, 6.867], [2.049, 5.212, 4.3], [11.953, 11.411, 3.781], [3.761, 5.421, 10.205], [3.411, 7.684, 4.225], [12.121, 12.831, 0.096], [9.645, 0.04, 2.975], [5.759, 14.44, 10.293], [9.995, 2.207, 6.09], [12.372, 7.841, 2.992], [9.722, 7.123, 14.462], [0.068, 0.703, 0.147], [3.506, 12.934, 6.988], [3.031, 2.376, 6.979], [0.154, 5.075, 8.624], [6.356, 7.527, 11.96], [4.356, 10.23, 0.727], [12.066, 9.954, 11.629], [6.046, 14.091, 6.486], [13.76, 8.298, 6.769], [6.136, 1.297, 14.308], [13.788, 0.87, 7.795], [7.347, 12.056, 13.123], [14.081, 7.073, 14.26], [11.877, 5.366, 14.454], [7.384, 12.082, 7.985], [5.883, 13.106, 2.174], [6.218, 7.461, 8.03], [12.719, 2.884, 11.626], [13.261, 0.259, 4.486], [6.144, 4.424, 4.67], [6.704, 7.066, 1.78], [0.995, 4.384, 13.029], [9.592, 14.3, 5.732], [2.011, 1.457, 10.555], [5.519, 10.166, 4.771], [4.479, 10.862, 10.533], [11.973, 6.488, 10.371], [9.708, 5.101, 3.2], [8.61, 9.87, 9.953], [2.55, 8.754, 7.485], [4.029, 4.164, 0.867], [1.202, 8.306, 11.802], [3.437, 1.252, 2.951], [8.739, 10.71, 1.985], [13.235, 4.242, 5.225], [0.451, 11.592, 9.713], [9.84, 0.669, 9.759], [9.483, 9.511, 5.56], [11.748, 11.79, 8.035], [0.509, 11.851, 5.53], [14.825, 3.146, 1.452], [7.085, 3.087, 8.252], [0.396, 10.235, 1.265], [2.996, 13.306, 13.237], [13.35, 13.823, 11.431], [10.265, 2.287, 0.35], [3.02, 6.554, 14.663], [9.029, 4.371, 11.902]]}}, "structure_relaxed_by_dft": {"cubic_cell_side_angstrom": 14.92, "positions_angstrom": {"Ge": [[5.448, 14.053, 12.976], [8.219, 13.202, 0.831], [13.023, 9.0, 0.643], [3.093, 2.663, 13.368], [4.901, 10.657, 7.622], [6.679, 4.782, 0.418], [14.263, 1.152, 10.467], [9.008, 0.445, 13.688], [4.906, 3.678, 11.881], [8.445, 1.845, 11.635], [1.606, 4.048, 10.527], [4.275, 7.885, 1.767], [2.759, 0.63, 0.142], [11.548, 7.667, 8.158], [6.722, 5.087, 12.835], [10.268, 9.785, 8.206], [3.095, 13.269, 9.984], [2.284, 9.814, 9.857], [8.292, 3.343, 1.865], [6.263, 2.139, 10.531], [8.268, 7.283, 10.065], [11.261, 0.564, 12.091], [13.147, 10.782, 6.088], [9.763, 7.727, 2.381], [14.59, 10.477, 11.976], [12.38, 5.109, 2.407], [13.257, 3.463, 7.782], [14.191, 12.775, 3.096], [6.005, 0.961, 2.298], [7.894, 1.755, 3.936], [5.428, 4.786, 7.427], [2.705, 5.157, 7.172], [3.94, 3.207, 4.776], [11.524, 2.164, 3.803], [7.991, 12.009, 5.124]], "Sb": [[11.016, 4.132, 9.214], [7.012, 7.942, 5.404], [6.955, 9.751, 14.784], [14.692, 12.344, 14.006], [10.947, 10.238, 14.248], [0.368, 2.549, 4.248]], "Te": [[10.09, 5.842, 7.025], [2.155, 5.162, 4.294], [11.893, 11.386, 3.781], [3.803, 5.429, 10.215], [3.674, 7.82, 4.333], [12.055, 12.777, 14.914], [10.024, 0.066, 2.534], [5.716, 14.479, 10.363], [9.924, 1.774, 5.953], [12.496, 7.879, 2.972], [9.832, 7.042, 14.608], [0.074, 0.614, 0.332], [3.459, 13.037, 7.134], [3.066, 2.462, 7.106], [0.211, 5.212, 8.631], [6.38, 7.541, 12.047], [4.335, 10.289, 0.754], [12.082, 9.949, 11.648], [5.817, 14.646, 6.931], [13.663, 8.303, 6.766], [6.146, 1.295, 14.327], [13.963, 0.963, 7.864], [7.285, 12.186, 13.122], [14.104, 7.056, 14.239], [11.942, 5.268, 14.533], [7.588, 12.697, 7.715], [5.977, 13.289, 2.328], [6.235, 7.447, 8.1], [12.781, 2.862, 11.78], [13.391, 0.308, 4.606], [6.324, 4.249, 4.735], [6.78, 7.09, 1.722], [1.052, 4.413, 13.046], [10.444, 13.692, 5.104], [1.979, 1.423, 10.712], [5.499, 10.261, 4.733], [4.488, 10.971, 10.628], [12.036, 6.515, 10.437], [9.776, 5.081, 3.285], [8.564, 10.018, 10.09], [2.593, 9.088, 7.417], [4.095, 4.113, 0.848], [1.185, 8.321, 11.708], [3.531, 1.108, 3.345], [8.711, 10.708, 1.939], [13.211, 4.301, 5.281], [0.422, 11.677, 9.731], [9.891, 0.63, 9.82], [9.374, 9.622, 5.695], [11.757, 11.899, 8.034], [0.475, 11.775, 5.379], [14.887, 3.168, 1.472], [7.183, 2.906, 8.243], [0.266, 10.381, 1.16], [2.967, 13.391, 13.475], [13.329, 13.843, 11.415], [10.167, 2.366, 0.258], [3.041, 6.496, 14.855], [9.065, 4.435, 11.845]]}}, "run_times": ["melt and quench on a learned NEP in LAMMPS, and an anneal on PET-MAD-S 1.6, 6 runs (100 atoms): 1,448 to 1,961 s each on 4 vCPUs (AMD EPYC).", "r²SCAN+rVV10 relaxation in VASP, 6 runs (100 atoms): 581 to 2,192 s each on 16 vCPUs (AMD EPYC, Intel Xeon).", "r²SCAN response to a field in VASP, with no result, 3 runs: 108 to 142 s each on 16 vCPUs (AMD EPYC, Intel Xeon).", "r²SCAN+rVV10 elastic constants in VASP, 6 runs (100 atoms): 689 to 1,917 s each on 16 vCPUs (AMD EPYC, Intel Xeon).", "HSE06 levels in VASP, 4 runs (100 atoms): 178 to 356 s each on 16 vCPUs (AMD EPYC).", "r²SCAN optical spectrum in VASP, 4 runs (100 atoms): 673 to 892 s each on 16 vCPUs (AMD EPYC).", "r²SCAN response to a field in VASP (100 atoms): 4,332 s on 16 vCPUs (AMD EPYC).", "r²SCAN+rVV10 force constants in VASP (100 atoms): 734 s on 16 vCPUs (Intel Xeon)."]}